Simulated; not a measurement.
{"formula": "Cu3Cr(PO4)4", "space_group": "Pm", "property": "relaxed structure and formation energy", "method": {"name": "r²SCAN+U (U = 3 eV on Cu and 1 eV on Cr)", "program": "dft", "known_error": "On oxides, oxysalts and halides of mono- and divalent Cu in our tests, each left out of the fit of its elements' energies, it missed measured formation enthalpies by 0.02 eV per atom on average. Its competing phases and elements may have used one too. Put on one zero, their energies agreed within 0.13 meV per atom in nine of ten, but about one magnetic run in fifty ended in another state."}, "notes": ["A learned potential took the relaxation's first steps, and DFT finished it. No distortion of lower symmetry was looked for, except any that an order of spins or orbitals brings, so the crystal may be unstable against one.", "The hull is built from a list of measured and predicted phases of these elements, in the same method. Most of those were relaxed by a learned potential and then loosely by DFT, which in a few left the potential's cell as it was.", "The energies of the metals with a U, and of O₂, F₂ and Cl₂, each have a shift that is fitted to measured formation enthalpies.", "A label such as Cu1 counts that element's sites, in the structure's order.", "The formation energy is relative to Cu's fitted energy, Cr's fitted energy, black P (measured enthalpies usually start from red P or else from white P, which lies higher) and O₂'s fitted energy.", "Our list of phases has no other structure of this formula, so none was compared.", "In our tests on ten oxides and oxychlorides of divalent Cu, the gap in r²SCAN with a U missed measured ones by 0.4 eV on average, and was from 1.0 too narrow to 0.4 too wide.", "r²SCAN+U can choose the wrong magnetic order, or give one to a crystal that really has none."], "caution": "Some of these results are doubtful; see the notes after them.", "structure": {"cell": {"a": 4.898, "b": 5.901, "c": 9.844, "beta": 92.28}, "sites": [["Cu", "1a", 0, 0, 0], ["Cu", "1a", 0.2724, 0, 0.4887], ["Cu", "1b", 0.5078, 0.5, 0.886], ["Cr", "1b", 0.8484, 0.5, 0.407], ["P", "1a", 0.4439, 0, 0.8032], ["P", "1a", 0.8268, 0, 0.2889], ["P", "1b", 0.3018, 0.5, 0.5859], ["P", "1b", 0.9694, 0.5, 0.0873], ["O", "1a", 0.1343, 0, 0.3108], ["O", "1a", 0.1366, 0, 0.8289], ["O", "1a", 0.4772, 0, 0.6506], ["O", "1a", 0.7532, 0, 0.1372], ["O", "1b", 0.0316, 0.5, 0.2413], ["O", "1b", 0.2632, 0.5, 0.7383], ["O", "1b", 0.6005, 0.5, 0.5559], ["O", "1b", 0.6579, 0.5, 0.0617], ["O", "2c", 0.1089, 0.2982, 0.0197], ["O", "2c", 0.1272, 0.3086, 0.5132], ["O", "2c", 0.5979, 0.2, 0.8717], ["O", "2c", 0.6956, 0.2124, 0.359]], "relaxed_in": "r²SCAN+U (U = 3 eV on Cu and 1 eV on Cr)", "before_relaxation": {"source": "a calculated one from the Alexandria database", "space_group": "Pm", "cell": {"a": 5.101, "b": 5.98, "c": 10.089, "beta": 93.71}, "sites": [["Cu", "1a", 0, 0, 0], ["Cu", "1a", 0.2155, 0, 0.4963], ["Cu", "1b", 0.5067, 0.5, 0.8738], ["Cr", "1b", 0.834, 0.5, 0.3972], ["P", "1a", 0.4194, 0, 0.8006], ["P", "1a", 0.7913, 0, 0.2868], ["P", "1b", 0.312, 0.5, 0.576], ["P", "1b", 0.9567, 0.5, 0.0812], ["O", "1a", 0.0941, 0, 0.3213], ["O", "1a", 0.1263, 0, 0.8289], ["O", "1a", 0.437, 0, 0.6478], ["O", "1a", 0.7641, 0, 0.1326], ["O", "1b", 0.0139, 0.5, 0.2319], ["O", "1b", 0.2698, 0.5, 0.7256], ["O", "1b", 0.5996, 0.5, 0.5494], ["O", "1b", 0.6555, 0.5, 0.0487], ["O", "2c", 0.0959, 0.3006, 0.0153], ["O", "2c", 0.1362, 0.3085, 0.5052], ["O", "2c", 0.5811, 0.1977, 0.8634], ["O", "2c", 0.6612, 0.2102, 0.3444]]}}, "values": {"formation_energy_eV_per_atom": -1.81, "energy_above_hull_meV_per_atom": 127, "band_gap_eV": 0.15, "gap_is_direct": false, "least_direct_gap_eV": 0.23, "density_g_per_cm3": 3.64, "volume_Å3_per_atom": 11.85, "magnetic_order": "ferromagnetic", "kind_of_order_is_decided_in_this_method": true, "net_moment_μB_per_formula_unit": 3.0, "dimensions_of_bonding": 3, "is_polar": true, "nearest_neighbours_Å": {"P–O": 1.5, "Cu–O": 1.83, "Cr–O": 1.89}, "neighbours": {"Cu1": "6 O (1 at 1.84, 3 at 1.85 and 2 at 2.58 Å)", "Cu2": "4 O (2 at 1.85 and 2 at 1.97 Å) [CuO₄, with angles of 90, 95, 135 and 169°]", "Cu3": "4 O (2 at 1.83 and 2 at 1.85 Å) [CuO₄, with angles of 89, 95, 150 and 163°]", "Cr": "6 O at 1.89 to 2.03 Å", "P1, P2, P3 and P4": "4 O at 1.50 to 1.58 Å", "O1, O2, O3, O4, O6, O8 and O9": "1 P at 1.51 to 1.54 Å and 1 Cu at 1.84 to 1.85 Å (P–O–Cu 117 to 141°)", "O5, O7 and O12": "1 P at 1.50 to 1.58 Å and 1 Cr at 1.89 to 1.94 Å (P–O–Cr 131 to 142°)", "O10": "1 P at 1.57 Å, 1 Cu at 1.97 Å and 1 Cr at 2.03 Å", "O11": "1 P at 1.54 Å and 2 Cu at 1.83 and 2.58 Å"}, "shortest_distances_of_other_pairs_Å": {"Cu–Cr": 3.68, "Cu–Cu": 3.94}, "lowest_mixture_of_other_formulas": [{"formula": "Cu2P2O7", "space_group": "C2/c", "share_of_atoms": 0.611, "formation_energy_eV_per_atom": -1.918, "structure_is_from": "the Materials Project"}, {"formula": "CuCr2(P2O7)2", "space_group": "P2_1/c", "share_of_atoms": 0.292, "formation_energy_eV_per_atom": -2.325, "structure_is_by_analogy": true}, {"formula": "O2", "share_of_atoms": 0.05}, {"formula": "Cr5O12", "space_group": "Pbcn", "share_of_atoms": 0.047, "formation_energy_eV_per_atom": -1.84, "structure_is_from": "the Materials Project"}], "energy_above_that_mixture_meV_per_atom": 127}, "notes_on_the_results": {"notes": ["Occupations of the d shells' natural orbitals, out of 1 for each spin, with U = 1 eV on Cr and 3 eV on Cu: Cu1, majority 0.99 × 4, 0.64 and minority 0.99 × 4, 0.58; Cu2, majority 0.99 × 4, 0.97 and minority 0.99 × 4, 0.30; Cu3, majority 0.99 × 3, 0.98, 0.66 and minority 0.99 × 3, 0.98, 0.56; Cr, majority 0.97 × 2, 0.48, 0.40, 0.32 and minority 0.28, 0.26, 0.17, 0.13 × 2.", "The electrons with a U may settle in several states, and this is the lowest that a search found in this cell.", "The band gap is indirect, from Γ to the zone-boundary point k = (0.5, 0, 0). Both edges of the gap belong to the majority spin. The least direct gap within one spin lies at a point near k = (0.34, 0, −0.03). Here k is in the reciprocal axes of the conventional cell."]}, "run_times": {"relaxation_and_ground_state": ["The learned potential PET-OMat, first guess at the structure, which DFT may not use (24 atoms): 15 s on 4 vCPUs (AMD EPYC).", "r²SCAN+U single point, 8 runs (24 atoms): from 27 s (16 k-points, spin-polarised, light settings) to 51 s (36 k-points, spin-polarised) on 4 vCPUs (AMD EPYC), summing to 5.2 min.", "r²SCAN+U single point, 23 runs (spin-polarised): from 15 s (24 atoms, 48 k-points, light settings) to 4.6 min (96 atoms, 32 k-points) on 16 vCPUs (AMD EPYC), summing to 21 min.", "r²SCAN+U search for the lowest filling of the orbitals, 2 runs (24 atoms, 12 k-points, spin-polarised, light settings): 60 s to 1.8 min each on 4 vCPUs (AMD EPYC).", "r²SCAN+U relaxation, 2 runs (spin-polarised): 1.9 min (24 atoms, 140 k-points, 10 steps) and 6.4 min (96 atoms, 24 k-points, 6 steps) on 16 vCPUs (AMD EPYC).", "r²SCAN+U single point with band energies, 2 runs (24 atoms, 128 k-points, spin-polarised): 41 s (bands at 20 k-points) and 76 s (bands at 120 k-points) on 16 vCPUs (AMD EPYC).", "Together these used 9.0 vCPU-hours."]}}